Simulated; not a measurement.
{"formula": "AlTaO4", "space_group": "C2/m", "property": "point defect", "of": {"defect": "N on O's site", "site": ["O", "4i", 0.3585, 0, 0.2974]}, "method": {"name": "HSE06 supercell at one k-point, with the atoms held where r²SCAN left them after a search in PBEsol, and corrected for its size", "program": "VASP 6.6.1, with our DFT code for the band gap and the permittivities, and pydefect 0.10.1 for the correction", "known_error": "Only two deep acceptors' levels were checked, which were 0.06 and 0.13 eV deeper than measured."}, "notes": ["VASP then ran HSE06 on three of the defect's structures and on the perfect cell, with the atoms held. Those are the states that were stable in r²SCAN or might become so, and the hybrid hasn't tested any other charge. The valence-band top is the perfect cell's highest level, moved by r²SCAN's step from its k-point to the true top, and the gap of 5.7 eV is HSE06's by our DFT code. These values leave out spin–orbit coupling, which hardly changes the ground state's gap.", "Only the nearest neighbours are listed, so longer bonds may be left out.", "In such a compound of Ta, HSE06's gap may be too wide as well as too narrow, and the levels' depths err with it.", "The remaining notes are on the crystal's structure and ground state.", "A real form can lie above another if it is made at high pressure or temperature. DFT can also misrank two forms, as r²SCAN puts rutile above anatase, and hcp Co above bcc.", "In a wide-gap oxide of Ti, V, Nb, Ta, Mo or W, the gap in r²SCAN is typically 0 to 15% below the measured edge of absorption, by our tests."], "caution": "Some of these results are doubtful; see the notes after them.", "values": {"host_band_gap_eV": 5.74, "stable_charges": null, "transition_levels": [{"charges": "+1/0", "above_valence_band_eV": null, "below_conduction_band_eV": null}, {"charges": "0/-1", "above_valence_band_eV": 2.37, "below_conduction_band_eV": 3.37}]}, "structure": {"cell": {"a": 12.131, "b": 3.779, "c": 6.457, "beta": 107.69}, "sites": [["Al", "4i", 0.2009, 0, 0.3208], ["Ta", "4i", 0.1057, 0, 0.7334], ["O", "4i", 0.0576, 0, 0.3646], ["O", "4i", 0.1413, 0, 0.026], ["O", "4i", 0.2623, 0, 0.642], ["O", "4i", 0.3585, 0, 0.2974]], "relaxed_in": "r²SCAN", "starting_structure": "a measured one from the Crystallography Open Database"}, "ground_state": {"method": "r²SCAN", "program": "our DFT code", "energy_above_hull_meV_per_atom": 7, "magnetic_order": "none"}, "notes_on_the_results": {"notes": ["Charges from +1 to −1 were calculated, in a supercell of 96 atoms whose images lie 9.9 Å apart. There, at one mean-value k-point, away from Γ, VASP relaxed eight defect structures with PBEsol, and then, with r²SCAN, the best at each charge that the defect held. A relaxation stops, often at its first step in the second functional, once it is predicted to gain under 4 meV more in the first or 8 meV in the second, and that gain is counted. One that runs out of steps may have up to 50 meV left. The size correction (after Kumagai and Oba) uses a static permittivity of 9.0 to 13.3 by axis. Of three sites it is on the one that is lowest at a charge of −1, by 0.46 and 0.67 eV in PBEsol. Its other charges were started only there, and on another site its levels may differ. Of the four sites that O has, only three were calculated.", "The study in r²SCAN has these doubts. At a charge of +1, but for the move of the valence-band top to HSE06's, holes are bound hardly more deeply than in the perfect crystal, if at all, and may lie on the host. So that charge isn't counted. Whether a charge more positive than 0 is stable isn't known, since that turns on an energy that this method can't give. The hybrid ran only on its structures, so a level beside a charge of +1 isn't settled here either.", "As the Fermi level rises through the gap, the defect's charge seems to go from +1 to 0, then −1. (+1/0) isn't settled, and came out 0.27 eV above the valence-band top and 5.48 eV below the conduction-band bottom. (0/−1) lies 2.37 eV above the valence-band top and 3.37 eV below the conduction-band bottom.", "Counting from the valence-band top, the study from r²SCAN's energies, in the same gap, has (+1/0) at 0.57 eV; (0/−1) at 2.41 eV. Not all of that study's levels are settled.", "At a charge of −1, it has 2 Ta at 1.91 Å and 1 Al at 1.95 Å, where O had 1 Al at 1.96 Å and 2 Ta at 1.96 Å. At a charge of 0, with one unpaired electron and 66% of the atoms' spin on one N, it has 1 Al at 1.99 Å and 2 Ta at 2.01 Å, where O had 1 Al at 1.96 Å and 2 Ta at 1.96 Å. At a charge of +1, it has 1 Al at 2.00 Å and 2 Ta at 2.04 Å, where O had 1 Al at 1.96 Å and 2 Ta at 1.96 Å.", "The remaining notes are on the crystal's structure and ground state.", "The crystal lies 7 meV per atom above another structure of this formula, a measured one (COD 9004254) in space group Pbcn."]}, "run_times": {"this_property": ["Our DFT code, r²SCAN single point (12 atoms, 72 k-points): 5 s on 4 vCPUs (Intel Xeon Platinum 8375C).", "Our DFT code, HSE06 single point with band energies (12 atoms, 36 k-points, bands at 7 k-points): 35 s on 16 vCPUs (AMD EPYC).", "Our DFT code, r²SCAN single point with band energies (12 atoms, 128 k-points, bands at 4 k-points): 8 s on 4 vCPUs (AMD EPYC).", "Our DFT code, r²SCAN DFPT Γ-point phonons, permittivity and Born charges with their ground state (12 atoms, 72 k-points, further k-points of its own for the field's response): 15 s on 16 vCPUs (AMD EPYC).", "pydefect, finite-size charge corrections, 10 runs: 2 to 3 s each on 4 vCPUs (AMD EPYC), summing to 28 s.", "Its runs, timed or not, include those on the perfect crystal, and the semilocal search for the defect's structures."]}}